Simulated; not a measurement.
{"formula": "BaGd2CuO5", "space_group": "Pnma", "property": "the electronic and static permittivities, Born charges and optical vibrations at Γ", "method": {"name": "the dielectric response, starting from the crystal as relaxed in PBE", "program": "our DFT code", "run_in": "PBE", "as_run": ["Our DFT code calculated the response to a field and the vibrations at Γ by perturbation theory in PBE, for the relaxed crystal, in its magnetic order."], "by_quantity": ["birefringence: PBE, of the electrons alone, at long wavelengths; in size", "refractive index: PBE, of the electrons alone, at long wavelengths"], "in_general": "Perturbation theory gives the electronic permittivity and, except in most magnets, the Born charges. Where it can't take the ground state's functional, another stands in. Harmonic vibrations give the ions' part. Against measurements, r²SCAN's electronic permittivity was typically 5% off (HSE06's 2%), at worst 31% high or 66% low, and the top frequency 3%. Across 120 crystals, r²SCAN's static permittivity was typically 4% off below 20, and 21% above. Our DFT code gives the electrons' response and force constants. A repeat uses VASP. Our own scripts take slopes where runs give only forces or Berry phases, impose symmetry and sum rules, find the modes, and apply Gonze and Lee's formulas.", "caveats": ["In our tests r²SCAN's ε∞ was 7% above measurement in GaAs, but 29% in Cu₂O, whose band edge has d states."]}, "notes": ["Our DFT code calculated the response to a field and the vibrations at Γ by perturbation theory in PBE, for the relaxed crystal, in its magnetic order."], "caution": "Some of these results are doubtful; see the notes after them.", "values": {"electronic_permittivity": 6.7, "static_permittivity": 26.0, "refractive_index": 2.588, "birefringence": 0.476, "lowest_optical_vibration_at_Γ_in_cm⁻¹": 52, "highest_vibration_at_Γ_without_the_longitudinal_shift_in_cm⁻¹": 554, "highest_vibration_at_Γ_with_the_longitudinal_shift_in_cm⁻¹": 555}, "structure": {"cell": {"a": 12.356, "b": 5.757, "c": 7.325}, "sites": [["Ba", "4c", 0.0942, 0.25, 0.0678], ["Gd", "4c", 0.2132, 0.25, 0.6114], ["Gd", "4c", 0.4263, 0.25, 0.8948], ["Cu", "4c", 0.3388, 0.25, 0.2798], ["O", "4c", 0.4024, 0.25, 0.5803], ["O", "8d", 0.068, 0.5086, 0.6641], ["O", "8d", 0.2279, 0.0063, 0.3508]], "relaxed_in": "PBE", "starting_structure": "a calculated one from the Materials Project"}, "notes_on_the_results": {"notes": ["Electronic permittivity ε∞, with the ions held: 7.60 along a, 7.29 along b and 5.20 along c, with a mean of 6.70. Well below the gap and above the vibrations, the mean gives a refractive index of 2.588, and the birefringence is 0.476. In PBE, whose gaps are usually too narrow, the least direct gap is only 0.94 eV, so the index and the figures that follow from it may be too large. In our tests r²SCAN's ε∞ was 7% above measurement in GaAs, but 29% in Cu₂O, whose band edge has d states.", "Born charges in e, as means over directions, with their range over an element's sites: Ba +2.84, Gd +3.84 to +4.24, Cu +1.54, O −2.68 to −2.38.", "Static permittivity, with the ions free and the cell held: 24.5 along a, 27.1 along b and 26.2 along c, with a mean of 26.0. Of the 19.3 that the ions add to the mean, 2.39 comes from the vibration at 76 cm⁻¹ (kinetic energy 77% Ba and 13% Gd), 2.36 from that at 237 cm⁻¹ (48% O, 36% Gd and 15% Cu) and 2.15 from that at 178 cm⁻¹ (54% O, 24% Gd and 22% Cu). The lowest vibration that adds 0.1 or more is at 61 cm⁻¹ (85% Ba and 14% Gd), and adds 0.12. The polar vibrations' mean frequency, weighted by what each adds and taken over inverse squares, is 123 cm⁻¹.", "Optical vibrations at Γ, without the longitudinal shift, run from 52 to 554 cm⁻¹, and number 105. The lowest one's kinetic energy is 73% Ba and 21% Gd, and the highest one's 100% O. With the field that a long polar wave brings, the highest frequency in any direction is 555 cm⁻¹."], "on_the_method": {"caveats": ["In PBE, whose gaps are usually too narrow, the least direct gap is only 0.94 eV, so the index and the figures that follow from it may be too large."]}}, "run_times": {"this_calculation": ["Our DFT code, PBE DFPT Γ-point phonons, permittivity and Born charges with their ground state (36 atoms, 48 k-points, 192-point k-mesh for the field's response in a reduced basis, spin-polarised): 2.2 h on 32 vCPUs (AMD EPYC)."]}}